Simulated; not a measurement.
{"formula": "Sc6Bi3Sb2Te", "space_group": "C2/m", "property": "Bader charges", "method": {"name": "r²SCAN+rVV10, with Bader's analysis of the density", "program": "our DFT code", "known_error": "In our tests on over 100 crystals, our DFT code's and VASP's mean charges of an element differed by 0.01 e in the median, and by about 0.3 e at most, in perchlorates, where our DFT code's match a calculation with all the electrons."}, "notes": ["A Bader charge is not an oxidation state: in a salt it's usually smaller, and in an alloy it also counts how the atoms share the space.", "Our own script averages the atoms' charges, and gives any maximum of the density on a bond between two like atoms of a non-metal or metalloid to those atoms.", "Electrons between the atoms, as in an electride, count as an atom's unless the density has a maximum there.", "The values leave out spin–orbit coupling."], "values": {"mean_charges_e": {"Sc": 1.56, "Bi": -1.54, "Sb": -1.67, "Te": -1.39}, "mean_basin_volumes_Å3": {"Sc": 12.5, "Bi": 39.9, "Sb": 39.1, "Te": 38.5}}, "structure": {"cell": {"a": 18.255, "b": 4.186, "c": 8.372, "beta": 103.25}, "sites": [["Sc", "4i", 0.1684, 0, 0.5891], ["Sc", "4i", 0.1687, 0, 0.0796], ["Sc", "4i", 0.4977, 0, 0.2461], ["Bi", "2a", 0, 0, 0], ["Bi", "4i", 0.3349, 0, 0.6668], ["Sb", "4i", 0.3335, 0, 0.1674], ["Te", "2c", 0, 0, 0.5]], "relaxed_in": "r²SCAN+rVV10", "starting_structure": "a calculated one from the Alexandria database"}, "ground_state": {"method": "r²SCAN+rVV10", "program": "our DFT code", "energy_above_hull_meV_per_atom": 12, "magnetic_order": "none"}, "run_times": {"this_property": ["Our DFT code, r²SCAN+rVV10 single point with Bader charges (12 atoms, 288 k-points): 21 s on 16 vCPUs (AMD EPYC)."]}}